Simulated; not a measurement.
{"formula": "Mg2Pt3Au3", "space_group": "Pmmm", "property": "relaxed structure and formation energy", "method": {"name": "r²SCAN", "program": "dft", "known_error": "On alloys and other crystals with few anions or none in our tests, it missed measured formation enthalpies by 0.05 eV per atom and volumes by 1.5% on average. Its competing phases and elements may have used one too. Put on one zero, their energies agreed within 0.13 meV per atom in nine of ten, but about one magnetic run in fifty ended in another state."}, "notes": ["A learned potential took the relaxation's first steps, and DFT finished it. No distortion of lower symmetry was looked for, except any that an order of spins or orbitals brings, so the crystal may be unstable against one.", "The values with spin–orbit coupling rest on a further run, with no atom moved. All the others leave it out.", "The hull is built from a list of measured and predicted phases of these elements, in the same method. Most of those were relaxed by a learned potential and then loosely by DFT, which in a few left the potential's cell as it was.", "In our tests the cohesive energies of 22 transition metals missed by 0.4 eV per atom on average, and a compound carries its elements' errors in proportion.", "The states at the Fermi level are averaged over about 0.1 eV.", "A label such as Pt1 counts that element's sites, in the structure's order.", "The formation energy is relative to hcp Mg, fcc Pt and fcc Au.", "Our list of phases has no other structure of this formula, so none was compared."], "structure": {"cell": {"a": 3.988, "b": 4.009, "c": 8.046}, "sites": [["Mg", "2q", 0, 0, 0.2411], ["Pt", "1b", 0.5, 0, 0], ["Pt", "2t", 0.5, 0.5, 0.2481], ["Au", "1d", 0.5, 0, 0.5], ["Au", "1e", 0, 0.5, 0], ["Au", "1g", 0, 0.5, 0.5]], "relaxed_in": "r²SCAN", "before_relaxation": {"source": "a calculated one from the Alexandria database", "space_group": "Pmmm", "cell": {"a": 4.009, "b": 4.053, "c": 8.148}, "sites": [["Mg", "2q", 0, 0, 0.241], ["Pt", "1b", 0.5, 0, 0], ["Pt", "2t", 0.5, 0.5, 0.248], ["Au", "1d", 0.5, 0, 0.5], ["Au", "1e", 0, 0.5, 0], ["Au", "1g", 0, 0.5, 0.5]]}}, "values": {"formation_energy_eV_per_atom": -0.546, "energy_above_hull_meV_per_atom": 5, "cohesive_energy_eV_per_atom": 4.39, "band_gap_eV": 0.0, "states_at_fermi_level_per_eV_per_atom": 0.26, "unenhanced_sommerfeld_coefficient_mJ_per_K2_per_mol_of_atoms": 0.61, "density_g_per_cm3": 15.81, "volume_Å3_per_atom": 16.08, "magnetic_order": "none", "formation_energy_with_spin_orbit_eV_per_atom": -0.539, "band_gap_with_spin_orbit_eV": 0.0, "states_at_fermi_level_with_spin_orbit_per_eV_per_atom": 0.28, "dimensions_of_bonding": 3, "is_polar": false, "nearest_neighbours_Å": {"Mg–Pt": 2.78, "Mg–Au": 2.79, "Pt–Au": 2.82, "Au–Au": 2.83}, "neighbours": {"Mg": "6 Pt (2 at 2.78 and 4 at 2.83 Å) and 6 Au (2 at 2.79, 2 at 2.88 and 2 at 2.89 Å) [cuboctahedron]", "Pt1": "4 Mg at 2.78 Å, 4 Au at 2.83 Å and 4 Pt at 2.83 Å [cuboctahedron]", "Pt2": "6 Au (2 at 2.82, 2 at 2.84 and 2 at 2.85 Å), 4 Mg at 2.83 Å and 2 Pt at 2.83 Å [cuboctahedron]", "Au1": "4 Au at 2.83 Å, 4 Pt at 2.85 Å and 4 Mg at 2.88 Å [cuboctahedron]", "Au2": "4 Mg at 2.79 Å and 8 Pt (4 at 2.82 and 4 at 2.83 Å) [cuboctahedron]", "Au3": "4 Au at 2.83 Å, 4 Pt at 2.84 Å and 4 Mg at 2.89 Å [cuboctahedron]"}, "shortest_distances_of_other_pairs_Å": {"Mg–Mg": 3.88}, "lowest_mixture_of_other_formulas": [{"formula": "Mg3Pt4Au5", "space_group": "P2/m", "share_of_atoms": 0.9, "formation_energy_eV_per_atom": -0.543, "structure_is_from": "our own calculations"}, {"formula": "MgPt3", "space_group": "Pm-3m", "share_of_atoms": 0.1, "formation_energy_eV_per_atom": -0.625, "structure_is_from": "the Materials Project"}], "energy_above_that_mixture_meV_per_atom": 5}, "notes_on_the_results": {"notes": ["The relaxed crystal is itself among the listed phases, one from Alexandria.", "No lower state came from starting with parallel spins."]}, "run_times": {"relaxation_and_ground_state": ["The learned potential PET-MAD, first guess at the structure, which DFT may not use (8 atoms): 13 s on 4 vCPUs (AMD EPYC).", "r²SCAN single point, 5 runs (8 atoms): from 7 s (252 k-points, light settings) to 19 s (252 k-points, spin-polarised, light settings) on 4 vCPUs, summing to 67 s.", "r²SCAN relaxation, 2 runs (8 atoms): 8 s (294 k-points, 6 steps) and 12 s (648 k-points, 4 steps) on 16 vCPUs (AMD EPYC).", "r²SCAN single point with band energies (8 atoms, 392 k-points, bands at 292 k-points): 12 s on 16 vCPUs (AMD EPYC).", "r²SCAN single point with density of states (8 atoms, 144 k-points, 1,152-point k-mesh for the density of states): 18 s on 4 vCPUs (AMD EPYC).", "r²SCAN+SOC single point with density of states (8 atoms, 144 k-points, 1,152-point k-mesh for the density of states): 28 s on 16 vCPUs (AMD EPYC).", "Together these used 23 vCPU-minutes."]}}